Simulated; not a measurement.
{"formula": "BaSrZn3", "space_group": "Cmcm", "property": "plasma frequency and Fermi velocity", "method": {"name": "r²SCAN+rVV10", "program": "The DFT code and BoltzTraP2 26.3.1", "known_error": "In our tests on 28 metals, its plasma frequencies missed the measured ones by 13% in the median and were mostly too high, most of all in the magnets Fe and FeSn, at 1.7 and 2.6 times the measured."}, "notes": ["BoltzTraP2 interpolated the bands from 417 irreducible k-points. The sums over the Fermi surface are at 300 K, without spin–orbit coupling. The plasma frequency is Drude's, unscreened. All electrons are taken to have one mean free path λ, which isn't calculated. Correlations that make electrons heavier are left out."], "values": {"plasma_frequency_eV": 3.56, "rms_fermi_velocity_1e5_m_per_s": 4.24, "resistivity_times_mean_free_path_1e-16_ohm_m2": 18.0, "lowest_plasma_frequency_eV": 2.44, "highest_plasma_frequency_eV": 4.22, "resistivity_times_mean_free_path_along_best_axis_1e-16_ohm_m2": 13.4, "resistivity_times_mean_free_path_along_worst_axis_1e-16_ohm_m2": 35.2}, "structure": {"cell": {"a": 4.31, "b": 30.02, "c": 4.513}, "sites": [["Ba", "4c", 0, 0.1956, 0.25], ["Sr", "4c", 0, 0.9367, 0.25], ["Zn", "4c", 0, 0.3501, 0.25], ["Zn", "4c", 0, 0.5213, 0.25], ["Zn", "4c", 0, 0.607, 0.25]], "relaxed_in": "r²SCAN+rVV10", "starting_structure": "a calculated one from the Alexandria database"}, "ground_state": {"method": "r²SCAN+rVV10", "program": "dft", "energy_above_hull_meV_per_atom": 22, "magnetic_order": "none"}, "notes_on_the_results": {"notes": ["The plasma frequency is 4.22 eV along c, 3.77 along a and 2.44 along b, with a root mean square of 3.56. On their own k-mesh, these sums have 0.79 states per eV and atom at the Fermi level.", "The resistivity times λ is 13.4 × 10⁻¹⁶ Ω m² along c, 15.6 along a and 35.2 along b, with a harmonic mean of 18.0."]}, "run_times": {"this_property": ["r²SCAN+rVV10 single point with band energies, 5 runs (10 atoms, 243 k-points): from 11 s (bands at 85 k-points) to 25 s (bands at 320 k-points) on 16 vCPUs (AMD EPYC), summing to 96 s.", "BoltzTraP2, band interpolation and Boltzmann transport, 3 runs (10 atoms, 10 bands): from 4 s (85 irreducible k-points) to 5 s (417 irreducible k-points) on 4 vCPUs (AMD EPYC), summing to 13 s.", "Together these used 26 vCPU-minutes."]}}